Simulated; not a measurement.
{"series": "Wet etching by HF, with 3 further water molecules: Si(OH)₂ in a ring of CH₂ and SiH₂", "what_changes": "the ring's size", "about": "These values are gathered from the members' own records, and the series may have further members that aren't given here. A pair of members is compared in the methods that have both. The methods disagree on it if two put it in opposite orders, each by more than any stated margin, and it's otherwise too close to tell if one is within that margin. Signs are counted likewise. A percentage is null where the mean size is within the margin. Agreement between methods doesn't show that they're right.", "quantities": [{"quantity": "the free-energy barrier at 25 °C, in kJ/mol, as the largest rise from the separate reactants, their complex or an intermediate", "methods_and_checks": ["Each cluster is a free molecule, whose name gives the bond that breaks after a dash, or as atoms 1 and 2 of its SMILES, and one step's rate isn't a film's etch rate. The functionals' values are def2-TZVPD single points by PySCF 2.15.1, in SMD water unless another continuum is named, on B3LYP-D4's structures, which a learned potential proposed, and with B3LYP-D4's vibrations. Any CCSD(T) is Psi4 1.11's DLPNO, with MP2's correction to the basis limit and ωB97M-V's solvation. The separate reactants are the cluster alone, and the etchant with its waters, each at 1 mol/L but for water, which is pure. Every method's barrier is along the path whose top is the lowest found by ωB97M-V, though it may start from a minimum beside that path, and every method's highest free energy is on that same path, which needn't be the lowest by the other methods. These calculations missed their check against measurements. ωB97M-V's barriers are 13 kJ/mol (17%) off on average for molecules in water, and order 49 of 53 clearly different pairs rightly, but its differences are about as far off as the measured ones are large. Against films' etch rates it's 27 kJ/mol (30%) off for Si, Ge and their compounds, and 44 (54%) too low for metals' oxides. It orders only 24 of 35 clear pairs of films rightly, and wrongly makes nitride faster than silica in dilute HF, and Ge slower than Si in H₂O₂."], "members": [{"member": "Si(OH)₂–CH₂ in the ring Si(OH)₂CH₂(SiH₂CH₂)", "note": "Associative.", "ωB97M-V": 95.9, "PBE0-D3(BJ)": 95.2, "r²SCAN-D4": 83.9, "LC-ωPBE-D3(BJ)": 103.4, "CCSD(T)": 104.5, "ωB97M-V in C-PCM": 108.1}, {"member": "Si(OH)₂–CH₂ in the ring Si(OH)₂CH₂(SiH₂CH₂)₂", "note": "Associative. Its record lists a doubt.", "ωB97M-V": 169.9, "PBE0-D3(BJ)": 166.4, "r²SCAN-D4": 156.9, "LC-ωPBE-D3(BJ)": 183.1, "ωB97M-V in C-PCM": 174.5}], "agreement": {"margin": 4.0, "all methods": {"on_each_member's_sign": {"agree": 2, "disagree": 0}, "on_each_pair's_order": {"agree": 1, "disagree": 0}}, "PBE0-D3(BJ) against ωB97M-V": {"on_each_member's_sign": {"agree": 2, "disagree": 0}, "on_each_pair's_order": {"agree": 1, "disagree": 0}, "mean_difference": -2.1, "mean_absolute_difference_as_percent_of_the_mean_size": 1.6, "mean_absolute_difference_in_changes_between_members_as_percent_of_their_mean_size": 3.8}, "r²SCAN-D4 against ωB97M-V": {"on_each_member's_sign": {"agree": 2, "disagree": 0}, "on_each_pair's_order": {"agree": 1, "disagree": 0}, "mean_difference": -12.5, "mean_absolute_difference_as_percent_of_the_mean_size": 9.4, "mean_absolute_difference_in_changes_between_members_as_percent_of_their_mean_size": 1.4}, "LC-ωPBE-D3(BJ) against ωB97M-V": {"on_each_member's_sign": {"agree": 2, "disagree": 0}, "on_each_pair's_order": {"agree": 1, "disagree": 0}, "mean_difference": 10.3, "mean_absolute_difference_as_percent_of_the_mean_size": 7.8, "mean_absolute_difference_in_changes_between_members_as_percent_of_their_mean_size": 7.7}, "ωB97M-V in C-PCM against ωB97M-V": {"on_each_member's_sign": {"agree": 2, "disagree": 0}, "on_each_pair's_order": {"agree": 1, "disagree": 0}, "mean_difference": 8.4, "mean_absolute_difference_as_percent_of_the_mean_size": 6.3, "mean_absolute_difference_in_changes_between_members_as_percent_of_their_mean_size": 10.3}}}, {"quantity": "the path's highest free energy above the separate reactants at 25 °C, in kJ/mol", "methods_and_checks": ["Each cluster is a free molecule, whose name gives the bond that breaks after a dash, or as atoms 1 and 2 of its SMILES, and one step's rate isn't a film's etch rate. The functionals' values are def2-TZVPD single points by PySCF 2.15.1, in SMD water unless another continuum is named, on B3LYP-D4's structures, which a learned potential proposed, and with B3LYP-D4's vibrations. Any CCSD(T) is Psi4 1.11's DLPNO, with MP2's correction to the basis limit and ωB97M-V's solvation. The separate reactants are the cluster alone, and the etchant with its waters, each at 1 mol/L but for water, which is pure. Every method's barrier is along the path whose top is the lowest found by ωB97M-V, though it may start from a minimum beside that path, and every method's highest free energy is on that same path, which needn't be the lowest by the other methods. These calculations missed their check against measurements. ωB97M-V's barriers are 13 kJ/mol (17%) off on average for molecules in water, and order 49 of 53 clearly different pairs rightly, but its differences are about as far off as the measured ones are large. Against films' etch rates it's 27 kJ/mol (30%) off for Si, Ge and their compounds, and 44 (54%) too low for metals' oxides. It orders only 24 of 35 clear pairs of films rightly, and wrongly makes nitride faster than silica in dilute HF, and Ge slower than Si in H₂O₂."], "members": [{"member": "Si(OH)₂–CH₂ in the ring Si(OH)₂CH₂(SiH₂CH₂)", "ωB97M-V": 95.9, "PBE0-D3(BJ)": 95.2, "r²SCAN-D4": 83.9, "LC-ωPBE-D3(BJ)": 103.4, "CCSD(T)": 104.5, "ωB97M-V in C-PCM": 108.1}, {"member": "Si(OH)₂–CH₂ in the ring Si(OH)₂CH₂(SiH₂CH₂)₂", "ωB97M-V": 169.9, "PBE0-D3(BJ)": 166.4, "r²SCAN-D4": 156.9, "LC-ωPBE-D3(BJ)": 183.1, "ωB97M-V in C-PCM": 174.5}], "agreement": {"margin": 4.0, "all methods": {"on_each_member's_sign": {"agree": 2, "disagree": 0}, "on_each_pair's_order": {"agree": 1, "disagree": 0}}, "PBE0-D3(BJ) against ωB97M-V": {"on_each_member's_sign": {"agree": 2, "disagree": 0}, "on_each_pair's_order": {"agree": 1, "disagree": 0}, "mean_difference": -2.1, "mean_absolute_difference_as_percent_of_the_mean_size": 1.6, "mean_absolute_difference_in_changes_between_members_as_percent_of_their_mean_size": 3.8}, "r²SCAN-D4 against ωB97M-V": {"on_each_member's_sign": {"agree": 2, "disagree": 0}, "on_each_pair's_order": {"agree": 1, "disagree": 0}, "mean_difference": -12.5, "mean_absolute_difference_as_percent_of_the_mean_size": 9.4, "mean_absolute_difference_in_changes_between_members_as_percent_of_their_mean_size": 1.4}, "LC-ωPBE-D3(BJ) against ωB97M-V": {"on_each_member's_sign": {"agree": 2, "disagree": 0}, "on_each_pair's_order": {"agree": 1, "disagree": 0}, "mean_difference": 10.3, "mean_absolute_difference_as_percent_of_the_mean_size": 7.8, "mean_absolute_difference_in_changes_between_members_as_percent_of_their_mean_size": 7.7}, "ωB97M-V in C-PCM against ωB97M-V": {"on_each_member's_sign": {"agree": 2, "disagree": 0}, "on_each_pair's_order": {"agree": 1, "disagree": 0}, "mean_difference": 8.4, "mean_absolute_difference_as_percent_of_the_mean_size": 6.3, "mean_absolute_difference_in_changes_between_members_as_percent_of_their_mean_size": 10.3}}}, {"quantity": "the free energy of the whole reaction with the neutral reagent, between separate molecules with no explicit water at 25 °C, in kJ/mol", "methods_and_checks": ["Each cluster is a free molecule, whose name gives the bond that breaks after a dash, or as atoms 1 and 2 of its SMILES, and one step's rate isn't a film's etch rate. The functionals' values are def2-TZVPD single points by PySCF 2.15.1, in SMD water unless another continuum is named, on B3LYP-D4's structures, which a learned potential proposed, and with B3LYP-D4's vibrations. Any CCSD(T) is Psi4 1.11's DLPNO, with MP2's correction to the basis limit and ωB97M-V's solvation. The separate reactants are the cluster alone, and the etchant with its waters, each at 1 mol/L but for water, which is pure.", "Against eight measured equilibria, ωB97M-V's net reactions are 28 kJ/mol (109%) too favourable for the four in which HF replaces a borate's OH, and 6 (47%) off on average for the rest.", "Against the NBS tables (Wagman et al., J. Phys. Chem. Ref. Data 11, Suppl. 2, 1982), ωB97M-V in SMD hydrates a lone HF 14 kJ/mol (43%) too weakly, and a water 4 kJ/mol (16%) too strongly, which by itself makes the side with HF too high."], "members": [{"member": "Si(OH)₂–CH₂ in the ring Si(OH)₂CH₂(SiH₂CH₂)", "ωB97M-V": -191.6, "PBE0-D3(BJ)": -182.4, "r²SCAN-D4": -196.8, "LC-ωPBE-D3(BJ)": -188.6, "CCSD(T)": -191.0, "ωB97M-V in C-PCM": -191.4}, {"member": "Si(OH)₂–CH₂ in the ring Si(OH)₂CH₂(SiH₂CH₂)₂", "ωB97M-V": -109.2, "PBE0-D3(BJ)": -102.5, "r²SCAN-D4": -115.4, "LC-ωPBE-D3(BJ)": -101.5, "CCSD(T)": -107.8, "ωB97M-V in C-PCM": -107.3}], "agreement": {"margin": 4.0, "all methods": {"on_each_member's_sign": {"agree": 2, "disagree": 0}, "on_each_pair's_order": {"agree": 1, "disagree": 0}}, "PBE0-D3(BJ) against ωB97M-V": {"on_each_member's_sign": {"agree": 2, "disagree": 0}, "on_each_pair's_order": {"agree": 1, "disagree": 0}, "mean_difference": 7.95, "mean_absolute_difference_as_percent_of_the_mean_size": 5.3, "mean_absolute_difference_in_changes_between_members_as_percent_of_their_mean_size": 3.0}, "r²SCAN-D4 against ωB97M-V": {"on_each_member's_sign": {"agree": 2, "disagree": 0}, "on_each_pair's_order": {"agree": 1, "disagree": 0}, "mean_difference": -5.7, "mean_absolute_difference_as_percent_of_the_mean_size": 3.8, "mean_absolute_difference_in_changes_between_members_as_percent_of_their_mean_size": 1.2}, "LC-ωPBE-D3(BJ) against ωB97M-V": {"on_each_member's_sign": {"agree": 2, "disagree": 0}, "on_each_pair's_order": {"agree": 1, "disagree": 0}, "mean_difference": 5.35, "mean_absolute_difference_as_percent_of_the_mean_size": 3.6, "mean_absolute_difference_in_changes_between_members_as_percent_of_their_mean_size": 5.7}, "CCSD(T) against ωB97M-V": {"on_each_member's_sign": {"agree": 2, "disagree": 0}, "on_each_pair's_order": {"agree": 1, "disagree": 0}, "mean_difference": 1.0, "mean_absolute_difference_as_percent_of_the_mean_size": 0.7, "mean_absolute_difference_in_changes_between_members_as_percent_of_their_mean_size": 1.0}, "ωB97M-V in C-PCM against ωB97M-V": {"on_each_member's_sign": {"agree": 2, "disagree": 0}, "on_each_pair's_order": {"agree": 1, "disagree": 0}, "mean_difference": 1.05, "mean_absolute_difference_as_percent_of_the_mean_size": 0.7, "mean_absolute_difference_in_changes_between_members_as_percent_of_their_mean_size": 2.1}}}]}